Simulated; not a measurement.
{"formula": "Rb3Bi2Cl6F3", "space_group": "P-3m1", "property": "refractive index and optical absorption", "method": {"name": "r²SCAN+rVV10 by independent particles, moved to HSE06's gap, without excitons, local fields, phonons or spin–orbit coupling", "program": "dft", "known_error": "In our tests on 54 crystals with direct gaps over 1.2 eV, it missed the refractive index measured below the gap by 3% on average, while Abbe numbers were about a quarter too high, and absorption near the edge was often only half the measured."}, "notes": ["If p, d or f levels of Bi form a band edge, spin–orbit coupling mixes them, which can shrink the spread between polarisations.", "The onsets share the error of HSE06's gap. In our tests on 56 compounds of Tl, Pb or Bi, HSE06 without spin–orbit coupling missed the measured gap by 0.5 eV on average, and was usually too wide.", "The remaining notes are on the crystal's structure and ground state.", "Without spin–orbit coupling, the gap in r²SCAN+rVV10 of a compound of Pb, Bi or Po can be far wider than the real one, as it is in PbTe and Bi₂Te₃.", "With spin–orbit coupling a gap in r²SCAN+rVV10 is usually too narrow, so it needn't be nearer the real one than the gap without."], "caution": "Some of these results are doubtful; see the notes after them.", "values": {"refractive_index_at_long_wavelengths": 1.79, "electronic_permittivity": 3.2, "refractive_index_at_589_nm": 1.83, "refractive_index_at_589_nm_by_polarisation": {"across c": 1.84, "along c": 1.83}, "birefringence_at_long_wavelengths": 0.009, "birefringence_at_589_nm": 0.009, "abbe_number": 25, "onset_of_direct_absorption_at_1_per_μm_eV": 4.2, "onset_above_band_gap_eV": 0.05, "onset_of_direct_absorption_at_10_per_μm_eV": 4.98, "direct_absorption_at_589_nm_per_μm": 0, "efficiency_of_an_ideal_solar_cell_0.5_μm_thick_by_direct_absorption_percent": 0.0}, "structure": {"cell": {"a": 7.141, "c": 8.57}, "sites": [["Rb", "1a", 0, 0, 0], ["Rb", "2d", "1/3", "2/3", 0.3636], ["Bi", "2d", "1/3", "2/3", 0.8637], ["Cl", "6i", 0.1648, 0.8352, 0.6822], ["F", "3e", 0.5, 0, 0]], "relaxed_in": "r²SCAN+rVV10", "starting_structure": "a calculated one, made by putting other elements into a structure from the Materials Project or the Crystallography Open Database and relaxing it with the learned potential PET-OMat"}, "ground_state": {"method": "r²SCAN+rVV10", "program": "dft", "energy_above_hull_meV_per_atom": 70, "magnetic_order": "none"}, "notes_on_the_results": {"notes": ["Every transition is moved up by 0.65 eV, which makes the least direct gap 4.15 eV, as in HSE06. That is also its band gap.", "The transition across r²SCAN+rVV10's least direct gap, at Γ, is allowed: its Kane energy 2|p|²/m is 1.21 eV, as a mean over polarisations (0.00 across c and 3.6 along c).", "Some polarisation reaches 1 per μm at 4.15 eV, and at 4.78 eV all of them do, a spread of 0.63 eV. By axis, it is first reached at 4.78 eV across c and 4.15 eV along c.", "Up to 11 eV, the mean ε₂, smoothed by 0.1 eV, has peaks of 3.7 at 5.3 eV, 3.8 at 6.9 eV, 2.2 at 8.6 eV and 3.1 at 10.3 eV.", "Spin–orbit coupling, which is left out, narrows the least direct gap by 0.81 eV, and may move the onsets by as much."]}, "run_times": {"this_property": ["HSE06 single point with band energies (14 atoms, 18 k-points, bands at 2 k-points): 10 s on 16 vCPUs (AMD EPYC).", "r²SCAN+rVV10 single point with independent-particle optics (14 atoms, 4×4×4 k-mesh, 128 bands, k·p interpolation between the k-points): 67 s on 4 vCPUs (Intel Xeon).", "r²SCAN+rVV10 single point with independent-particle optics (14 atoms, 4×4×4 k-mesh, 1 k-point for the optics, 30 empty bands): 35 s on 4 vCPUs (Intel Xeon).", "Together these used 9.5 vCPU-minutes."]}}